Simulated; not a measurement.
{"formula": "C4H12O3P2", "space_group": "C2/c", "property": "band gap under pressure", "method": {"name": "r²SCAN+rVV10, from cells of slightly less and more volume with the shape and atoms relaxed, at 0 K", "program": "dft", "known_error": "In our tests of r²SCAN on nine mostly stiff crystals without moments, the gap's dE/d ln V was on average 1.0 eV from the measured one and its dE/dP 7 meV per GPa, though a soft crystal's error per GPa can be many times that."}, "notes": ["Its molecules, chains or layers are only weakly bound to one another, so the modulus, and any slope per GPa, is rough.", "The remaining notes are on the crystal's structure and ground state.", "In a crystal of molecules, the gap in r²SCAN+rVV10 was typically 35 to 45% narrower than by G₀W₀ in our tests."], "caution": "The crystal's structure or ground state is in some doubt; see the notes after the results.", "structure": {"cell": {"a": 7.886, "b": 8.48, "c": 11.989, "beta": 109.44}, "sites": [["C", "8f", -0.0001, 0.2059, 0.0315], ["C", "8f", 0.2597, 0.4101, 0.1876], ["H", "8f", 0.0157, 0.2627, 0.9537], ["H", "8f", 0.1047, 0.1168, 0.0641], ["H", "8f", 0.1328, 0.1516, 0.4922], ["H", "8f", 0.1596, 0.1957, 0.781], ["H", "8f", 0.209, 0.0402, 0.8871], ["H", "8f", 0.2865, 0.4959, 0.2589], ["P", "8f", 0.0269, 0.3586, 0.1379], ["O", "4e", 0, 0.2653, 0.25], ["O", "8f", 0.1009, 0.4924, 0.4001]], "relaxed_in": "r²SCAN+rVV10", "starting_structure": "a calculated one from the Materials Project"}, "values": {"gap_slope_with_pressure_meV_per_GPa": 170, "gap_slope_with_log_volume_eV": -2.02, "least_direct_gap_slope_with_log_volume_eV": -2.02, "hydrostatic_bulk_modulus_GPa": 11.9}, "ground_state": {"method": "r²SCAN+rVV10", "program": "dft", "energy_above_hull_meV_per_atom": 0, "band_gap_eV": 6.2, "magnetic_order": "none"}, "notes_on_the_results": {"notes": ["With 2% less and more volume (steps of 0.02 in ln V), and the shape and atoms relaxed, the pressure changes by +0.26 and −0.22 GPa, which is a bulk modulus of 11.9 GPa. Each 1% of volume changes a by 0.29%, b by 0.35% and c by 0.27%, and the angles too.", "The r²SCAN+rVV10 gap changes by +41 meV when squeezed and by −40 meV when stretched, so dE/d ln V is −2.02 eV and dE/dP is 169.8 meV per GPa.", "The gap stays direct, so the least direct gap has nearly the same slope.", "The remaining notes are on the crystal's structure and ground state.", "Learned potentials relaxed some other structures of this formula and put them higher, and DFT didn't calculate them, so one may still be lower."]}, "run_times": {"this_property": ["r²SCAN+rVV10 relaxation in a fixed cell, 9 runs (42 atoms, 120 k-points): from 8 s (1 step) to 39 s (7 steps) on 16 vCPUs, summing to 3.5 min.", "r²SCAN+rVV10 single point with band energies, 3 runs (42 atoms, 24 k-points, bands at 32 k-points): 6 to 9 s each on 16 vCPUs (Intel Xeon), summing to 23 s.", "Together these used 63 vCPU-minutes."]}}